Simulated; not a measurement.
{"formula": "Ba5Pb3", "space_group": "I4/mcm", "property": "relaxed structure and formation energy", "method": {"name": "r²SCAN", "program": "our DFT code", "known_error": "On alloys and other crystals with few anions or none in our tests, it missed measured formation enthalpies by 0.05 eV per atom and volumes by 1.5% on average. Its competing phases and elements may have used one too. Put on one zero, their energies agreed within 0.13 meV per atom in nine of ten, but about one magnetic run in fifty ended in another state."}, "notes": ["A learned potential took the relaxation's first steps, and DFT finished it. No distortion of lower symmetry was looked for, except any that an order of spins or orbitals brings, so the crystal may be unstable against one.", "The values with spin–orbit coupling rest on a further run, with no atom moved. All the others leave it out. In our tests on six compounds, our DFT code and VASP differed by 0.01 eV per atom on average in the coupling's effect on the formation energy.", "The hull is built from a list of measured and predicted phases of these elements, in the same method. Most of those were relaxed by a learned potential and then loosely by DFT, which in a few left the potential's cell as it was.", "Without spin–orbit coupling, which lowers free atoms of Tl, Pb, Bi and Po, the cohesive energy is too high.", "The states at the Fermi level are averaged over about 0.1 eV.", "A label such as Ba1 counts that element's sites, in the structure's order.", "The formation energy is relative to bcc Ba and fcc Pb."], "values": {"formation_energy_eV_per_atom": -0.736, "energy_above_hull_meV_per_atom": 20, "cohesive_energy_eV_per_atom": 3.07, "band_gap_eV": 0.0, "states_at_fermi_level_per_eV_per_atom": 0.21, "unenhanced_sommerfeld_coefficient_mJ_per_K2_per_mol_of_atoms": 0.5, "density_g_per_cm3": 5.99, "volume_Å3_per_atom": 45.35, "magnetic_order": "none", "formation_energy_with_spin_orbit_eV_per_atom": -0.76, "band_gap_with_spin_orbit_eV": 0.0, "states_at_fermi_level_with_spin_orbit_per_eV_per_atom": 0.33, "dimensions_of_bonding": 3, "is_polar": false, "nearest_neighbours_Å": {"Pb–Pb": 3.08, "Ba–Pb": 3.59}, "neighbours": {"Ba1": "6 Pb (4 at 3.65 and 2 at 4.33 Å) and 8 Ba at 4.16 Å", "Ba2": "5 Pb (1 at 3.59, 2 at 3.70 and 2 at 3.86 Å) and 9 Ba at 4.16 to 4.90 Å", "Pb1": "10 Ba (8 at 3.86 and 2 at 4.33 Å)", "Pb2": "1 Pb at 3.08 Å and 8 Ba (2 at 3.59, 2 at 3.65 and 4 at 3.70 Å)"}, "lowest_mixture_of_other_formulas": [{"formula": "Ba2Pb", "space_group": "Pnma", "share_of_atoms": 0.75, "formation_energy_eV_per_atom": -0.745, "structure_is_from": "the Materials Project"}, {"formula": "BaPb", "space_group": "Cmcm", "share_of_atoms": 0.25, "formation_energy_eV_per_atom": -0.792, "structure_is_from": "the Materials Project"}], "energy_above_that_mixture_meV_per_atom": 20}, "structure": {"cell": {"a": 9.151, "c": 17.33}, "sites": [["Ba", "4c", 0, 0, 0], ["Ba", "16l", 0.1785, 0.6785, 0.1414], ["Pb", "4a", 0, 0, 0.25], ["Pb", "8h", 0.3811, 0.8811, 0]], "relaxed_in": "r²SCAN", "before_relaxation": {"source": "a calculated one from the Materials Project", "space_group": "I4/mcm", "cell": {"a": 9.152, "c": 17.461}, "sites": [["Ba", "4c", 0, 0, 0], ["Ba", "16l", 0.1775, 0.6775, 0.142], ["Pb", "4a", 0, 0, 0.25], ["Pb", "8h", 0.381, 0.881, 0]]}}, "notes_on_the_results": {"notes": ["Only estimates put some other structures of this formula higher, so one may still be lower. They rest partly on a stored DFT result in our DFT code's r²SCAN+rVV10, shifted by a fit to the scale of our DFT code's r²SCAN, and partly on a structure that a learned potential relaxed, and DFT didn't. The nearest are in space groups P4/ncc and P6_3/mcm, and are estimated to lie about 15 and 70 meV per atom higher.", "The relaxed crystal is itself among the listed phases, one from the Materials Project, and the Materials Project or the COD lists a sample in its space group.", "No moments survive from a start with parallel spins.", "It has no gap, as the valence and conduction bands overlap, by at least 0.33 eV.", "With spin–orbit coupling it has no gap, as the valence and conduction bands overlap by at least 0.35 eV. Without it there is none, as they overlap by at least 0.33 eV. The two overlaps come from different k-points, so a change in them needn't all be the coupling's."]}, "run_times": {"relaxation_and_ground_state": ["Our DFT code, r²SCAN single point, 2 runs (16 atoms): 22 s (75 k-points, light settings) and 27 s (16 k-points, spin-polarised) on 4 vCPUs (AMD EPYC).", "Our DFT code, r²SCAN single point (16 atoms, 75 k-points, spin-polarised, light settings): 17 s on 16 vCPUs (AMD EPYC).", "Our DFT code, r²SCAN relaxation, 2 runs (16 atoms): 13 s (147 k-points, 2 steps) and 16 s (75 k-points, 6 steps) on 16 vCPUs (AMD EPYC).", "Our DFT code, r²SCAN single point with band energies, 2 runs (16 atoms, 75 k-points): 19 s (bands at 38 k-points) and 31 s (bands at 105 k-points) on 16 vCPUs (AMD EPYC).", "Our DFT code, r²SCAN single point with band energies (16 atoms, 75 k-points, bands at 7 k-points): 32 s on 4 vCPUs (AMD EPYC).", "Our DFT code, r²SCAN single point with density of states (16 atoms, 32 k-points, 256-point k-mesh for the density of states): 12 s on 16 vCPUs (AMD EPYC).", "Our DFT code, r²SCAN+SOC single point with density of states (16 atoms, 32 k-points, 256-point k-mesh for the density of states): 34 s on 16 vCPUs (AMD EPYC).", "Our DFT code, r²SCAN+SOC single point with band energies (16 atoms, 32 k-points, bands at 7 k-points): 21 s on 16 vCPUs (AMD EPYC).", "Together these used 49 vCPU-minutes."]}}